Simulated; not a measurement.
{"molecule": "Zr(SH)2", "what": "How bis(sulfanyl)zirconium ionises, takes up an electron and breaks into ions, in the gas", "formula": "H2S2Zr", "ligands": {"SH": "sulfanyl"}, "about": "Each species is calculated as one molecule in vacuum, in its lowest form found. Molecules are chosen to fill series, and some have never been made.", "series": ["The ions of M(SH)2, in the gas", "The ions of ZrX2, in the gas", "The ions of Zr(SH)ₙ, in the gas", "Ions by the loss of SH from M(SH)2, in the gas", "Ions by the loss of X from ZrX2, in the gas", "Ions by the loss of SH from Zr(SH)ₙ, in the gas"], "method": {"program": "PySCF 2.15.1, with density fitting. Our own code converges most of its orbitals, by direct minimisation, moves the atoms, and does some of its sums in a faster order.", "structures": "Relaxed in ωB97X-D3(BJ) and def2-TZVP (def2-SVP on C and H past 12 atoms), with core potentials beyond Kr, and with diffuse s and p functions for an anion. Differences of its forces gave the harmonic vibrations. Hirshfeld's charges and spins rest on spherical, spin-restricted Hartree–Fock atoms in their ground configurations, with fractional fillings.", "search": "A neutral's shapes, conformers and spins were searched with the learned potential OrbMol-v2, and then with DFT. Each ion was relaxed in its likely spins, first in def2-SVP, from the neutral's structure, from forms that the potential proposed and, with up to 8 atoms, from stretched and bent ones. It's the lowest form that any start reached, even if its bonds changed. Other isomers weren't searched for, and may lie lower. For Zr(SH)2⁺, a low form with other bonds that the search had passed over was then tried in ωB97M-V. Whatever its spin, such a further form is given only if, with the shared terms, it's over 0.05 eV below the first in ωB97M-V, and below it in another functional too.", "energies": "Differences of single points on those structures, with all electrons and scalar relativity (X2C), in x2c-TZVPPall with diffuse s, p and d functions (on H, x2c-TZVPall with a diffuse s). Each electronic state is the lowest found in ωB97X-D3(BJ), and the other methods start from it. Open shells are unrestricted, and so is a singlet where that was found to lower it. The main method is ωB97M-V, whose VV10 term is added after convergence, and B2GP-PLYP is a double hybrid. Each species has the spin that is lowest in ωB97M-V, unless all three other functionals put another lower. PBE0, and r²SCAN more so, tend to spread a hole or an extra electron too widely, which makes such ions too stable. An anion counts only if it holds its electron, in ωB97M-V and at its own structure, since the energy of one that doesn't depends on the basis.", "CCSD(T)": "On BHandHLYP's determinant of the same state, in x2c-QZVPPall with diffuse s to f functions (on H, x2c-TZVPPall with diffuse s and p). The empty orbitals are cut to the natural ones with fillings over about 10⁻⁴, and MP2 adds the rest. The valence is correlated, with the outer core of groups 1 to 12 and the filled d shell of groups 13 and 14. It isn't extrapolated to a complete basis.", "shared_terms": "Every method's value includes the same spin–orbit shift, from two-component X2C with Boettger's screening, in a split-valence basis, with 30% exact and 70% non-collinear Slater exchange, whose spin part is scaled where a transition metal's spin would otherwise change. In tests that scaling itself lowered a state by up to 0.14 eV (2% of an ionisation energy), and which states had it isn't recorded. The shift can also miss much of a degenerate level's lowering, which matters most in small radicals of heavy metals. Adiabatic values and thresholds are for 0 K, with the same unscaled zero-point energies. Vertical ones have none. An affinity is positive where the anion lies below the neutral.", "neutrals_whose_search_was_refined_in_PBE0-D3(BJ)_in_dft": ["SH"]}, "checks_against_measurements": ["On 24 measured vertical ionisation energies of transition metals' compounds (d⁰ and d¹⁰ halides and oxides, metallocenes and two carbonyls), ωB97M-V is off by a mean of 0.22 eV (2.3%), which passes the limit of 5% that was set beforehand, as do its trends. It had no case like this one, so this counts as unchecked.", "On 23 measured adiabatic ionisation energies of transition metals' compounds (small oxides, carbonyls, Cp compounds and three monofluorides), ωB97M-V is off by a mean of 0.22 eV (2.9%), which passes the limit of 5% that was set beforehand, as do its trends. It had no case like this one, so this counts as unchecked.", "On 36 measured adiabatic electron affinities of transition metals' compounds (mostly oxides and carbonyls, with only two halides), ωB97M-V is off by a mean of 0.20 eV (9.8%), which passes the limit of 12% that was set beforehand, as do its trends. It had no case like this one, so this counts as unchecked.", "On 14 measured vertical detachment energies (two thirds of them of metal halides' closed-shell anions), ωB97M-V is off by a mean of 0.13 eV (2.7%), but that is too few to judge. It gave no value for 1 more. Its mean signed error is -2.0%, and its largest is 0.22 eV. Its differences between related molecules are 17% off, and 5 of the 5 that are clearly not zero have the right sign. The other methods' mean errors are PBE0-D3(BJ) 11.1% on 14, r²SCAN-D4 15.0% on 14, B2GP-PLYP-D3(BJ) 5.4% on 14, CCSD(T) 1.2% on 14.", "On 16 measured thresholds of dissociative ionisation (of halomethanes, three hydrides and three carbonyls), ωB97M-V is off by a mean of 0.25 eV (2.1%), which passes the limit of 3% that was set beforehand, as do its trends. It had no case like this one, so this counts as unchecked.", "Vertical affinities and the other thresholds have no check of their own."], "check_of_the_search": "120 of these molecules, of up to 25 atoms, were drawn at random and calculated again from other starts, with twice the search. Of 63 main-group ones, 59 kept their ionisation energies and adiabatic affinity within 0.05 eV (about 0.5% of an ionisation energy), and in 1 a value changed by over 0.2 eV or only one search found the ion. Of 57 with a transition metal, 54 kept their ionisation energies and adiabatic affinity within 0.05 eV (about 0.5% of an ionisation energy), and in none a value changed by over 0.2 eV or only one search found the ion.", "check_in_a_second_code": "Psi4 1.11 repeated ωB97M-V's single points for 56 small molecules drawn at random, from its own first guess and with no search for the electronic state. Of 99 adiabatic ionisation energies and affinities, 88 agree within 0.02 eV (about 0.2% of an ionisation energy, or 1% of an affinity), and 9 differ by over 0.1 eV. In 8 of those Psi4's total energies are the higher, as they would be if it stopped in a higher state. The median difference is 0.3 meV. ", "doubts": ["Some of these results are doubtful; see the notes after them."], "ionisation": {"vertical_ionisation_energy": {"eV": {"ωB97M-V": 6.97, "PBE0-D3(BJ)": 7.07, "r²SCAN-D4": 7.09, "B2GP-PLYP-D3(BJ)": 7.04, "CCSD(T)": 7.11}, "agreement": "They agree on its sign, and span 0.14 eV (2% of ωB97M-V's).", "of_which_eV": {"spin–orbit": 0.0}}, "adiabatic_ionisation_energy": {"eV": {"ωB97M-V": 6.79, "PBE0-D3(BJ)": 6.8, "r²SCAN-D4": 6.79, "B2GP-PLYP-D3(BJ)": 6.75, "CCSD(T)": 6.8}, "agreement": "They agree on its sign, and span 0.05 eV (1% of ωB97M-V's).", "of_which_eV": {"zero-point": 0.02, "spin–orbit": 0.0}}, "the_ion's_relaxation_from_the_neutral's_structure_in_ωB97M-V_eV": -0.21, "the_orbital_that_is_emptied_in_ωB97M-V": {"percent_on": {"Zr 4d": 47, "Zr 5s": 46, "beyond the free atoms' filled and partly filled shells": 4}, "rms_radius_Å": 1.8, "without_that_electron_it_is_a": "doublet"}}, "attachment": {"vertical_electron_affinity": {"eV": {"ωB97M-V": 1.31, "PBE0-D3(BJ)": 1.13, "r²SCAN-D4": 1.04, "B2GP-PLYP-D3(BJ)": 1.22, "CCSD(T)": 1.4}, "agreement": "They agree on its sign, and span 0.36 eV (27% of ωB97M-V's).", "of_which_eV": {"spin–orbit": 0.0}}, "adiabatic_electron_affinity": {"eV": {"ωB97M-V": 1.51, "PBE0-D3(BJ)": 1.26, "r²SCAN-D4": 1.23, "B2GP-PLYP-D3(BJ)": 1.43, "CCSD(T)": 1.57}, "agreement": "They agree on its sign, and span 0.34 eV (23% of ωB97M-V's).", "of_which_eV": {"zero-point": 0.02, "spin–orbit": 0.01}}, "anion's_vertical_detachment_energy": {"eV": {"ωB97M-V": 1.6, "PBE0-D3(BJ)": 1.39, "r²SCAN-D4": 1.37, "B2GP-PLYP-D3(BJ)": 1.52, "CCSD(T)": 1.63}, "agreement": "They agree on its sign, and span 0.26 eV (16% of ωB97M-V's).", "of_which_eV": {"spin–orbit": 0.0}}, "the_ion's_relaxation_from_the_neutral's_structure_in_ωB97M-V_eV": -0.17, "the_extra_electron's_orbital_in_the_relaxed_anion_in_ωB97M-V": {"percent_on": {"Zr 5s": 52, "Zr 4d": 38, "H 1s": 4}, "rms_radius_Å": 2.3, "without_that_electron_it_is_a": "triplet"}}, "breaking": {"a_threshold_is": "The least energy that an electron has to bring, for two parts at rest in their lowest forms. An ion can appear later than that, since no barrier or rate of breaking is calculated, and attachment happens only at the molecule's resonances, which aren't calculated either. A negative threshold means that the step gives out energy. To break a bond into neutrals or an ion pair, an electron usually has to excite the molecule first, which can take several eV more than the energy given. Only the breaks that are listed were calculated, and another, such as one within a ligand or the loss of H2 or HX, may need less.", "breaks": [{"parts": [{"species": "Zr(SH)", "name": "(sulfanyl)zirconium", "spins": {"Zr(SH)": "quartet", "Zr(SH)⁺": "triplet", "Zr(SH)⁻": "singlet"}, "in_ωB97M-V_eV": {"adiabatic ionisation energy": 6.3, "adiabatic electron affinity, to Zr(SH)⁻ (rearranged)": 2.67}, "notes": ["Zr(SH)⁻ has 1 stretched or broken S–H bond (3.54 Å) and 1 new Zr–H contact at a bonding distance (1.92 Å).", "In the search's def2-SVP, the lowest form with the neutral's bonds is a triplet 1.7 eV higher, which may not be a minimum."]}, {"species": "SH", "name": "sulfanyl radical", "spins": {"SH": "doublet", "SH⁺": "triplet", "SH⁻": "singlet"}, "in_ωB97M-V_eV": {"adiabatic ionisation energy": 10.39, "adiabatic electron affinity": 2.27}}], "thresholds": [{"bond dissociation energy at 0 K": "Zr(SH)2 → Zr(SH) + SH", "eV": {"ωB97M-V": 4.1, "PBE0-D3(BJ)": 4.03, "r²SCAN-D4": 4.01, "B2GP-PLYP-D3(BJ)": 4.2, "CCSD(T)": 4.2}, "agreement": "They agree on its sign, and span 0.19 eV (5% of ωB97M-V's).", "of_which_eV": {"zero-point": -0.06, "spin–orbit": -0.03}}, {"dissociative ionisation": "e⁻ + Zr(SH)2 → Zr(SH)⁺ + SH + 2 e⁻", "eV": {"ωB97M-V": 10.4, "PBE0-D3(BJ)": 10.48, "r²SCAN-D4": 10.49, "B2GP-PLYP-D3(BJ)": 10.48, "CCSD(T)": 10.51}, "agreement": "They agree on its sign, and span 0.11 eV (1% of ωB97M-V's).", "of_which_eV": {"zero-point": -0.06, "spin–orbit": -0.03}, "dissociation_energy_of_Zr(SH)2⁺_into_these_in_ωB97M-V_eV": 3.62}, {"dissociative ionisation": "e⁻ + Zr(SH)2 → Zr(SH) + SH⁺ + 2 e⁻", "eV": {"ωB97M-V": 14.49, "PBE0-D3(BJ)": 14.39, "r²SCAN-D4": 14.38, "B2GP-PLYP-D3(BJ)": 14.49, "CCSD(T)": 14.54}, "agreement": "They agree on its sign, and span 0.16 eV (1% of ωB97M-V's).", "of_which_eV": {"zero-point": -0.07, "spin–orbit": 0.0}, "dissociation_energy_of_Zr(SH)2⁺_into_these_in_ωB97M-V_eV": 7.7}, {"dissociative attachment": "e⁻ + Zr(SH)2 → Zr(SH)⁻ (rearranged) + SH", "eV": {"ωB97M-V": 1.43, "PBE0-D3(BJ)": 1.53, "r²SCAN-D4": 1.46, "B2GP-PLYP-D3(BJ)": 1.44, "CCSD(T)": 1.19}, "agreement": "They agree on its sign, and span 0.34 eV (24% of ωB97M-V's).", "of_which_eV": {"zero-point": -0.14, "spin–orbit": -0.04}, "dissociation_energy_of_Zr(SH)2⁻_into_these_in_ωB97M-V_eV": 2.94}, {"dissociative attachment": "e⁻ + Zr(SH)2 → Zr(SH) + SH⁻", "eV": {"ωB97M-V": 1.83, "PBE0-D3(BJ)": 1.84, "r²SCAN-D4": 1.8, "B2GP-PLYP-D3(BJ)": 2.02, "CCSD(T)": 1.95}, "agreement": "They agree on its sign, and span 0.22 eV (12% of ωB97M-V's).", "of_which_eV": {"zero-point": -0.07, "spin–orbit": 0.0}, "dissociation_energy_of_Zr(SH)2⁻_into_these_in_ωB97M-V_eV": 3.34}, {"ion pair": "e⁻ + Zr(SH)2 → Zr(SH)⁺ + SH⁻ + e⁻", "eV": {"ωB97M-V": 8.14, "PBE0-D3(BJ)": 8.29, "r²SCAN-D4": 8.28, "B2GP-PLYP-D3(BJ)": 8.3, "CCSD(T)": 8.26}, "agreement": "They agree on its sign, and span 0.16 eV (2% of ωB97M-V's).", "of_which_eV": {"zero-point": -0.07, "spin–orbit": 0.0}}]}], "notes": ["In ωB97M-V the lowest dissociative ionisation here is e⁻ + Zr(SH)2 → Zr(SH)⁺ + SH + 2 e⁻, at 10.40 eV. It's the lowest in the other methods too.", "In ωB97M-V the lowest dissociative attachment here is e⁻ + Zr(SH)2 → Zr(SH)⁻ (rearranged) + SH, at 1.43 eV. It's the lowest in the other methods too.", "Of the thresholds given, the lowest whose ion keeps its own bonds is e⁻ + Zr(SH)2 → Zr(SH) + SH⁻, at 1.83 eV."]}, "structures": [{"species": "Zr(SH)2", "spin": "triplet", "⟨S²⟩_in_ωB97M-V": 2.0, "spins_relaxed": ["singlet", "triplet"], "electronic_energies_of_other_low_spins_over_this_one_eV": {"singlet": {"ωB97M-V": 0.02, "PBE0-D3(BJ)": 0.12, "r²SCAN-D4": 0.14, "B2GP-PLYP-D3(BJ)": 0.09, "note": "This is a mixture of spins (⟨S²⟩ is 0.75 in ωB97M-V), so the pure singlet's gap may differ much."}}, "starts_relaxed": {"by the learned potential": 66, "by DFT": 14}, "in_ωB97X-D3(BJ)": {"parts": [{"part": "Zr", "count": 1, "Hirshfeld_charge_e": 0.39, "Hirshfeld_spin": 1.9}, {"part": "SH", "count": 2, "distances_Å": {"Zr–S": 2.417}, "Hirshfeld_charge_e": -0.19, "Hirshfeld_spin": 0.05}], "angles_degrees": {"S–Zr–S": [133]}, "zero_point_energy_eV": 0.451, "harmonic_wavenumbers_cm⁻¹": "71 90 200 326 330 455 524 2641 2643", "atoms_Å": "Zr 0.000 0.000 0.000; S -0.574 -1.474 -1.827; H -1.677 -1.821 -1.124; S 1.857 1.495 0.394; H 1.282 1.799 1.580"}}, {"species": "Zr(SH)2⁺", "spin": "doublet", "⟨S²⟩_in_ωB97M-V": 0.75, "spins_relaxed": ["doublet", "quartet"], "starts_relaxed": {"by the learned potential": 44, "by DFT": 9}, "in_ωB97X-D3(BJ)": {"parts": [{"part": "Zr", "count": 1, "Hirshfeld_charge_e": 0.91, "Hirshfeld_spin": 0.96}, {"part": "SH", "count": 1, "distances_Å": {"Zr–S": 2.336}, "Hirshfeld_charge_e": 0.03, "Hirshfeld_spin": 0.0}, {"part": "SH", "count": 1, "distances_Å": {"Zr–S": 2.309}, "Hirshfeld_charge_e": 0.06, "Hirshfeld_spin": 0.04}], "angles_degrees": {"S–Zr–S": [102]}, "zero_point_energy_eV": 0.469, "harmonic_wavenumbers_cm⁻¹": "105 171 245 350 408 525 542 2554 2666", "atoms_Å": "Zr 0.000 0.000 0.000; S 0.804 -1.949 1.006; H 0.155 -2.697 0.085; S 0.633 1.623 1.515; H -0.521 1.179 2.096"}}, {"species": "Zr(SH)2⁻", "spin": "doublet", "⟨S²⟩_in_ωB97M-V": 0.76, "spins_relaxed": ["doublet", "quartet"], "starts_relaxed": {"by the learned potential": 44, "by DFT": 10}, "in_ωB97X-D3(BJ)": {"parts": [{"part": "Zr", "count": 1, "Hirshfeld_charge_e": -0.23, "Hirshfeld_spin": 0.97}, {"part": "SH", "count": 2, "distances_Å": {"Zr–S": 2.443}, "Hirshfeld_charge_e": -0.38, "Hirshfeld_spin": 0.01}], "angles_degrees": {"S–Zr–S": [161]}, "zero_point_energy_eV": 0.432, "harmonic_wavenumbers_cm⁻¹": "65 77 234 286 290 558 646 2400 2417", "atoms_Å": "Zr 0.000 0.000 0.000; S -1.071 -1.573 -1.531; H -1.788 -1.626 -0.357; S 1.558 1.669 0.877; H 0.677 1.404 1.899"}}], "notes_on_the_results": {"doubts": ["The singlet of Zr(SH)2 lies too close to its triplet to be sure of its spin.", "The doublet of Zr(SH) lies too close to its quartet to be sure of its spin.", "In ωB97M-V, Zr(SH)⁻ is a mixture of spins (⟨S²⟩ is 0.47, against 0.00 for a pure singlet), and no energy is corrected for that.", "In the reference determinant of B2GP-PLYP-D3(BJ), Zr(SH)2⁻ at the neutral's structure is a mixture of spins (⟨S²⟩ is 0.91, against 0.75 for a pure doublet), which makes B2GP-PLYP-D3(BJ) less sure."]}, "run_times": ["search over shapes, conformers and spins, with the learned potential OrbMol-v2, 2 runs (3 to 5 atoms): 16 to 34 s each on 4 vCPUs (AMD EPYC).", "ωB97X-D3(BJ) relaxations of a neutral species, with its vibrations, and its single points in four functionals and with spin–orbit coupling, and its ions at that structure, its Hartree–Fock orbitals and its dipole in small fields, in PySCF, 3 runs (2 to 5 atoms): 40 to 899 s each on 4 vCPUs (AMD EPYC).", "CCSD(T) in a quadruple-zeta basis, in PySCF, 3 runs (5 atoms): 138 to 992 s each on 8 vCPUs (AMD EPYC).", "search over the ions' shapes, conformers and spins, with the learned potential OrbMol-v2, 2 runs (3 to 5 atoms): 19 to 25 s each on 4 vCPUs (AMD EPYC).", "ωB97X-D3(BJ) relaxations of a cation, with its vibrations, and its single points in four functionals and with spin–orbit coupling, in PySCF, 4 runs (2 to 5 atoms): 25 to 670 s each on 4 vCPUs (AMD EPYC, Intel Xeon).", "ωB97X-D3(BJ) relaxations of an anion, with its vibrations, and its single points in four functionals and with spin–orbit coupling, in PySCF, 3 runs (2 to 5 atoms): 28 to 672 s each on 4 vCPUs (AMD EPYC, Intel Xeon).", "CCSD(T) in a quadruple-zeta basis, in PySCF, 6 runs (2 to 3 atoms): 8 to 220 s each on 4 vCPUs (AMD EPYC)."]}